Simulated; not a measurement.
{"formula": "Ta2VRu3", "space_group": "Pmma", "property": "orbital make-up of the electronic states", "method": {"name": "r²SCAN, with Löwdin's projections of the states", "program": "our DFT code", "known_error": "In our tests on 61 crystals, our DFT code and VASP agreed within 0.05 eV on a centre and 1 point on a share nine times in ten, but another choice of orbitals often changes a share by 10 to 60% of itself, and typically moves a centre by 0.1 eV, or by 0.3 for an early metal's d and 0.7 for a metal's p."}, "notes": ["Our DFT code projects the states on free atoms' orbitals, made orthogonal by Löwdin's method, and our own script averages over energy, so counts and shares are approximate.", "A shell's centre is the mean energy of the middle 80% of its filled states, over all its element's atoms, and its marks are the means around their 10% and 90% points. Its count includes its share of the bonds, so a formally empty shell has one too.", "Energies are from the Fermi level, and states are counted down to −12 eV, or −17 for Ta 5d and V 3d. A shell may have gaps between its marks, so its centre is a mean and needn't be a level. Weight in a distant band can pull a mark far out, and the centre too.", "Densities of states are of both spins, and are converged to about 5%, except beside narrow peaks and in dips. Those at the Fermi level are averaged over about 0.1 eV, so beside a steep edge they take in its tail.", "The rest of the states lies in shells that aren't named, such as most elements' outer s, or in no orbital, as between the atoms. Most metals' empty p shells aren't projected on, so their neighbours' counts and shares take in part of that weight.", "These states are calculated without spin–orbit coupling, which would split Ta 5d."], "caution": "The crystal's structure or ground state is in some doubt; see the notes after the results.", "values": {"filled_shells": {"Ta 5d": {"electrons_per_atom": 3.8, "centre_eV": -3.18, "lower_mark_eV": -5.3, "upper_mark_eV": -0.6}, "V 3d": {"electrons_per_atom": 3.7, "centre_eV": -2.82, "lower_mark_eV": -4.9, "upper_mark_eV": -0.6}, "Ru 4d": {"electrons_per_atom": 7.3, "centre_eV": -3.29, "lower_mark_eV": -5.1, "upper_mark_eV": -1.3}}, "states_at_the_fermi_level_per_eV_per_atom": 0.58, "mean_states_per_eV_per_atom_in_ranges_from_the_fermi_level": {"−1.5 to 0 eV": 0.59, "−0.3 to 0 eV": 0.6, "0 to 0.3 eV": 0.79, "0 to 1.5 eV": 1.3}, "shares_at_the_fermi_level_percent": {"Ta 5d": 33, "Ru 4d": 30, "V 3d": 27, "the rest": 9}, "states_at_the_fermi_level_per_eV_per_atom_of_its_element": {"Ta 5d": 0.58, "V 3d": 0.95, "Ru 4d": 0.34}}, "structure": {"cell": {"a": 13.422, "b": 2.988, "c": 4.48}, "sites": [["Ta", "4i", 0.0798, 0, 0.2024], ["V", "2e", 0.25, 0, 0.694], ["Ru", "2f", 0.25, 0.5, 0.1817], ["Ru", "4j", 0.0977, 0.5, 0.6886]], "relaxed_in": "r²SCAN", "starting_structure": "a calculated one from the Open Quantum Materials Database"}, "ground_state": {"method": "r²SCAN", "program": "our DFT code", "energy_above_hull_meV_per_atom": 63, "magnetic_order": "ferromagnetic", "kind_of_order_is_decided_in_this_method": false}, "notes_on_the_results": {"notes": ["Within 1.5 eV of the Fermi level the density of states, per eV and atom and averaged over about 0.1 eV, is highest (1.55) at +0.75 eV. Within 1.5 eV of the Fermi level it is lowest (0.39) at −1.00 eV.", "The remaining notes are on the crystal's structure and ground state.", "The magnetic order is undecided, since the lowest states are too close to rank with confidence. DFT often gives a metal weak moments that the real one lacks, so this one's may not be real."]}, "run_times": {"this_property": ["Our DFT code, r²SCAN single point with density of states, 3 runs (12 atoms, 1,650-point k-mesh for the density of states, spin-polarised): from 1.9 min (288 k-points) to 3.4 min (864 k-points) on 16 vCPUs, summing to 8.5 min."]}}